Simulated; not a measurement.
{"material": "amorphous SiO₂/largely crystalline HfO₂ with an oxide layer of 75% Th and 25% Sr", "family": "dipole layers between amorphous silica and largely crystalline hafnia", "design": {"dopant": "Sr", "codopant": "Th", "share": 75}, "added_cations_1e14_per_cm2": {"Sr": 1.81, "Th": 5.44}, "method": "Learned potentials made this structure. NEP89 quenched the two films, and PET-MAD relaxed them, and then, with every mass set to 25 u, melted the middle of the stack at 5000 K, held it at 3200 K for 4.5 ps, cooled it to 1400 K in 9 ps and then to 100 K, and relaxed it. r²SCAN at 500 eV (PAW, Γ point, dipole correction) then relaxed it for up to 12 steps, towards 0.12 eV/Å. Atoms tagged 0 stayed where the potentials put them, and those tagged 2 moved as one body. The undoped stacks' and crystalline oxides' values were calculated beforehand in the DFT code, with the same PAW files. A threshold shift is the vacuum step of a blank, which is the same stack with a layer of HfO₂, less this stack's.", "check_against_measurements": "This method missed its check: for six elements, differences between mean shifts were 0.32 V off, where 0.25 was allowed and predicting no change gives 0.44. That supports a large change's direction, and not its size. The other quantities are unchecked. Measured with Sr alone, in other stacks: the most negative of five caps of unknown dose (Kirsch et al., Applied Physics Letters, 2008), whose shifts were 0.25 to 0.6 V in size (Sivasubramani et al., VLSI Symposium 2007). No measured shift was compared for Th.", "limits": "There is no silicon channel, gate metal or fixed charge, and the layer was put at the interface by hand. The potentials have no explicit long-range electrostatics. PET-MAD's energies favour large dipoles more than r²SCAN's do, so it probably exaggerates differences between layers. The slab's free faces can set its gap. The melt's height is fixed by an assumed volume for each oxide, which the added thickness mostly repeats.", "note": "This is one small glass. Its step scatters from glass to glass by 0.6 to 1.2 V, depending on the layer, so only the mean of many is a prediction. A state's shares are as the DFT code divides it among the atoms, and another division would give other shares.", "zero_of_the_shifts": "The blank only adds HfO₂ to HfO₂, which should shift nothing, yet its vacuum step lies 0.26 ± 0.05 V from that of the stack with no layer, for an unknown cause. So the zero of these shifts is unsure by about that much, and those from the blank were mostly more negative than the measured ones.", "threshold_shift_of_all_cells_V": {"mean": -0.555, "standard_error": 0.072, "cells": 128, "mean_from_the_stack_with_no_layer": -0.291}, "r2SCAN": {"vacuum_step_hafnia_less_silica_eV": -0.492, "slab_gap_eV": 4.405, "highest_filled_state_shares": {"Si": 0.01, "O": 0.93, "Hf": 0.02, "Th": 0.04, "Sr": 0.0}, "lowest_empty_state_shares": {"Si": 0.06, "O": 0.51, "Hf": 0.07, "Th": 0.33, "Sr": 0.03}, "threshold_shift_V": -0.775, "largest_force_left_eV_per_angstrom": 0.042, "dopants": {"Sr": {"effective_coordination_number": 5.65, "oxygen_bond_angstrom": 2.615, "share_of_its_oxygens_on_Si": 0.69, "share_of_its_oxygens_on_Hf": 0.08}, "Th": {"effective_coordination_number": 5.93, "oxygen_bond_angstrom": 2.352, "share_of_its_oxygens_on_Si": 0.44, "share_of_its_oxygens_on_Hf": 0.41}}, "Si_O_Si_bridges": 41, "oxygens_on_one_Si": 14, "O_O_bonds": 0}, "structure_from_the_learned_potentials": {"cell_angstrom": [10.5, 10.5, 30.0], "elements": "Si O Si O O O O O O Si O O Si O O O Si O O O Si O O O Si O O O O O Si O Si Si Si Si Si Si O O O O O Si Si O O O Si O O Si O Si Si O O Si O Si O O O O Si O O O O O Si O O O O Hf O O O O Hf O O Hf O Hf Hf O O O O O Hf O Hf O Hf O Hf Hf Hf O Hf O Hf O Hf O Hf O O Hf O O Hf O Hf O O O O O O Hf Hf Hf Hf O O O O Hf O O O O O O O O O Hf O O O O O O Th Th Sr O O O Th O Sr O Th Th Th O O O O O", "tags": "1101011001111011100000001111101011110001110010010010100110011011100100011222211212221212111121121112121222112221121122111211122112222222111122121111111111111111111111", "positions_angstrom": [[2.214, 10.478, 17.62], [0.278, 2.658, 16.825], [9.562, 9.841, 6.662], [9.75, 8.673, 11.006], [8.583, 8.67, 6.054], [10.081, 10.431, 14.619], [2.598, 8.03, 14.815], [3.155, 3.699, 8.217], [9.185, 4.072, 5.957], [2.008, 3.027, 13.462], [2.332, 2.236, 14.952], [8.247, 0.138, 12.184], [6.325, 7.964, 9.656], [2.905, 9.26, 7.949], [1.152, 8.64, 12.747], [5.723, 3.716, 9.862], [3.282, 9.377, 9.505], [1.441, 1.63, 7.652], [7.373, 2.01, 6.136], [2.531, 6.176, 7.667], [7.741, 3.559, 6.588], [5.068, 5.57, 7.946], [2.299, 7.861, 5.726], [6.284, 1.317, 8.408], [1.943, 1.299, 10.778], [0.47, 3.337, 14.08], [7.148, 8.855, 10.697], [5.381, 4.871, 12.246], [5.665, 0.743, 11.795], [8.574, 0.166, 7.679], [4.907, 10.451, 13.009], [7.752, 3.458, 8.244], [0.799, 9.117, 11.272], [6.792, 2.645, 9.272], [5.341, 5.095, 10.673], [7.188, 1.35, 11.92], [7.122, 0.737, 7.151], [2.515, 6.272, 6.049], [0.587, 4.054, 7.672], [3.154, 0.447, 10.038], [2.132, 1.924, 12.292], [3.784, 5.477, 10.114], [2.121, 0.061, 5.748], [1.067, 1.28, 6.084], [6.712, 8.268, 14.037], [4.037, 5.784, 5.572], [10.129, 0.573, 5.749], [2.114, 8.55, 10.368], [3.575, 5.255, 8.501], [0.416, 9.106, 7.173], [7.179, 2.395, 13.15], [7.108, 8.424, 6.753], [3.372, 10.412, 16.52], [5.492, 5.781, 6.386], [1.964, 9.177, 6.623], [4.771, 8.645, 9.646], [3.372, 10.082, 12.761], [1.657, 3.068, 8.389], [7.347, 8.009, 8.312], [1.171, 3.264, 15.672], [6.19, 6.45, 10.247], [6.373, 9.893, 6.593], [4.404, 7.661, 17.222], [0.757, 0.226, 10.988], [8.349, 9.065, 11.746], [0.985, 2.749, 5.374], [1.237, 5.369, 5.501], [7.609, 2.069, 10.535], [6.233, 7.219, 6.12], [6.572, 4.59, 6.06], [0.334, 4.105, 6.072], [8.041, 8.154, 13.067], [9.375, 9.302, 18.84], [2.378, 8.133, 22.805], [0.615, 3.199, 24.62], [4.126, 7.019, 23.092], [5.872, 5.613, 22.606], [0.705, 1.559, 20.858], [4.107, 9.481, 20.665], [7.631, 0.392, 24.557], [5.788, 0.284, 20.457], [4.122, 3.203, 24.618], [0.621, 0.39, 24.563], [4.12, 1.768, 23.094], [9.349, 1.521, 19.034], [0.626, 7.016, 23.098], [9.427, 5.334, 20.52], [7.618, 3.202, 24.616], [7.867, 0.82, 16.71], [9.353, 6.794, 19.177], [0.664, 9.506, 20.623], [0.684, 4.209, 20.59], [9.369, 4.352, 24.193], [5.87, 1.671, 18.89], [5.946, 5.368, 20.524], [2.365, 0.356, 22.608], [9.405, 0.144, 20.481], [2.412, 6.741, 19.011], [7.692, 2.799, 19.301], [2.368, 4.351, 24.193], [2.426, 0.214, 20.552], [5.87, 2.884, 22.798], [0.559, 7.951, 19.248], [4.119, 5.643, 24.56], [0.616, 1.766, 23.091], [4.133, 8.451, 24.62], [7.677, 8.062, 19.336], [0.674, 6.709, 20.94], [5.872, 4.353, 24.187], [7.626, 8.452, 24.618], [5.877, 8.136, 22.797], [4.225, 8.011, 19.247], [7.63, 4.197, 20.775], [9.37, 5.612, 22.613], [2.457, 5.252, 20.427], [5.958, 6.823, 19.106], [9.38, 9.604, 24.189], [9.38, 8.134, 22.805], [4.285, 4.25, 20.249], [0.533, 7.738, 17.207], [7.607, 9.584, 20.675], [0.631, 8.449, 24.626], [6.808, 4.183, 15.39], [4.39, 3.425, 18.203], [0.566, 2.81, 19.04], [7.622, 1.768, 23.087], [5.879, 9.601, 24.188], [7.629, 6.757, 20.99], [2.43, 9.276, 18.74], [5.874, 0.359, 22.606], [7.618, 5.644, 24.565], [7.626, 7.019, 23.093], [4.123, 0.392, 24.562], [2.368, 2.88, 22.808], [9.375, 0.359, 22.602], [2.363, 5.608, 22.61], [7.033, 9.329, 15.211], [6.303, 4.262, 18.554], [4.143, 6.716, 20.933], [4.06, 1.455, 20.974], [0.62, 5.641, 24.57], [2.378, 9.602, 24.194], [7.574, 1.56, 20.934], [9.369, 2.886, 22.8], [9.345, 4.005, 18.889], [5.829, 9.443, 18.802], [0.865, 10.351, 16.797], [5.514, 8.919, 13.117], [2.435, 6.664, 16.551], [5.289, 3.424, 14.169], [8.799, 2.28, 14.957], [2.359, 3.88, 18.71], [4.273, 4.964, 16.917], [3.058, 4.202, 13.37], [9.19, 9.453, 16.428], [6.128, 6.89, 14.604], [3.417, 7.373, 12.633], [5.104, 0.882, 14.33], [1.783, 10.095, 14.473], [5.699, 0.296, 16.665], [6.248, 6.101, 16.741], [1.642, 4.744, 15.92], [1.502, 2.635, 9.948], [2.197, 1.242, 18.666], [4.858, 2.394, 16.532], [7.71, 7.783, 17.29]]}, "structure_after_r2SCAN": {"cell_angstrom": [10.5, 10.5, 30.0], "elements": "Si O Si O O O O O O Si O O Si O O O Si O O O Si O O O Si O O O O O Si O Si Si Si Si Si Si O O O O O Si Si O O O Si O O Si O Si Si O O Si O Si O O O O Si O O O O O Si O O O O Hf O O O O Hf O O Hf O Hf Hf O O O O O Hf O Hf O Hf O Hf Hf Hf O Hf O Hf O Hf O Hf O O Hf O O Hf O Hf O O O O O O Hf Hf Hf Hf O O O O Hf O O O O O O O O O Hf O O O O O O Th Th Sr O O O Th O Sr O Th Th Th O O O O O", "tags": "1101011001111011100000001111101011110001110010010010100110011011100100011222211212221212111121121112121222112221121122111211122112222222111122121111111111111111111111", "positions_angstrom": [[2.692, 10.411, 17.533], [0.716, 2.601, 16.764], [9.562, 9.841, 6.662], [9.965, 8.622, 10.901], [8.583, 8.67, 6.054], [10.499, 10.476, 14.566], [3.0, 8.003, 14.71], [3.155, 3.699, 8.217], [9.185, 4.072, 5.957], [2.334, 3.018, 13.385], [2.734, 2.25, 14.867], [8.519, 0.105, 12.058], [6.395, 7.969, 9.669], [2.905, 9.26, 7.949], [1.354, 8.645, 12.734], [5.744, 3.674, 9.86], [3.388, 9.406, 9.475], [1.441, 1.63, 7.652], [7.373, 2.01, 6.136], [2.531, 6.176, 7.667], [7.741, 3.559, 6.588], [5.068, 5.57, 7.946], [2.299, 7.861, 5.726], [6.284, 1.317, 8.408], [2.075, 1.303, 10.736], [0.817, 3.314, 14.034], [7.313, 8.802, 10.672], [5.598, 4.874, 12.221], [5.938, 0.672, 11.696], [8.574, 0.166, 7.679], [5.192, 10.374, 12.907], [7.752, 3.458, 8.244], [0.978, 9.107, 11.264], [6.828, 2.624, 9.278], [5.415, 5.073, 10.664], [7.438, 1.309, 11.853], [7.122, 0.737, 7.151], [2.515, 6.272, 6.049], [0.587, 4.054, 7.672], [3.266, 0.486, 9.945], [2.399, 1.892, 12.232], [3.832, 5.454, 10.118], [2.121, 0.061, 5.748], [1.067, 1.28, 6.084], [7.046, 8.226, 13.964], [4.037, 5.784, 5.572], [10.129, 0.573, 5.749], [2.275, 8.551, 10.353], [3.575, 5.255, 8.501], [0.416, 9.106, 7.173], [7.441, 2.323, 13.104], [7.108, 8.424, 6.753], [3.822, 10.35, 16.408], [5.492, 5.781, 6.386], [1.964, 9.177, 6.623], [4.88, 8.698, 9.612], [3.672, 9.995, 12.586], [1.657, 3.068, 8.389], [7.347, 8.009, 8.312], [1.561, 3.259, 15.608], [6.212, 6.454, 10.216], [6.373, 9.893, 6.593], [4.939, 7.594, 17.116], [0.914, 0.218, 10.989], [8.574, 9.025, 11.646], [0.985, 2.749, 5.374], [1.237, 5.369, 5.501], [7.762, 2.081, 10.468], [6.233, 7.219, 6.12], [6.572, 4.59, 6.06], [0.334, 4.105, 6.072], [8.348, 8.106, 12.969], [9.886, 9.225, 18.747], [2.918, 8.03, 22.694], [1.155, 3.096, 24.509], [4.667, 6.916, 22.981], [6.413, 5.51, 22.495], [1.231, 1.474, 20.758], [4.632, 9.394, 20.568], [8.171, 0.29, 24.446], [6.311, 0.212, 20.348], [4.663, 3.1, 24.508], [1.162, 0.287, 24.452], [4.661, 1.665, 22.983], [9.87, 1.443, 18.932], [1.167, 6.913, 22.988], [9.94, 5.243, 20.41], [8.159, 3.099, 24.505], [8.292, 0.776, 16.623], [9.877, 6.714, 19.079], [1.195, 9.425, 20.508], [1.204, 4.127, 20.481], [9.909, 4.249, 24.082], [6.358, 1.613, 18.79], [6.471, 5.277, 20.415], [2.905, 0.253, 22.498], [9.933, 0.067, 20.373], [2.947, 6.677, 18.888], [8.199, 2.704, 19.176], [2.909, 4.248, 24.083], [2.956, 0.136, 20.448], [6.411, 2.781, 22.688], [1.076, 7.873, 19.141], [4.66, 5.54, 24.449], [1.157, 1.663, 22.98], [4.673, 8.348, 24.509], [8.204, 7.981, 19.243], [1.218, 6.617, 20.824], [6.412, 4.25, 24.077], [8.167, 8.349, 24.507], [6.418, 8.033, 22.686], [4.758, 7.936, 19.152], [8.14, 4.097, 20.658], [9.91, 5.509, 22.502], [2.973, 5.178, 20.308], [6.49, 6.746, 19.002], [9.92, 9.501, 24.078], [9.92, 8.031, 22.694], [4.806, 4.182, 20.118], [1.052, 7.674, 17.109], [8.13, 9.496, 20.579], [1.172, 8.346, 24.515], [7.257, 4.126, 15.294], [4.901, 3.369, 18.072], [1.08, 2.744, 18.941], [8.162, 1.665, 22.976], [6.42, 9.498, 24.078], [8.16, 6.661, 20.882], [2.965, 9.214, 18.636], [6.414, 0.256, 22.495], [8.158, 5.542, 24.455], [8.167, 6.916, 22.982], [4.664, 0.29, 24.451], [2.908, 2.777, 22.697], [9.916, 0.256, 22.491], [2.903, 5.505, 22.499], [7.412, 9.291, 15.121], [6.814, 4.197, 18.417], [4.677, 6.631, 20.824], [4.589, 1.373, 20.865], [1.161, 5.538, 24.46], [2.918, 9.498, 24.083], [8.101, 1.47, 20.814], [9.909, 2.783, 22.689], [9.849, 3.935, 18.785], [6.346, 9.38, 18.701], [1.325, 10.287, 16.742], [5.817, 8.855, 13.074], [2.949, 6.632, 16.451], [5.596, 3.385, 14.196], [9.15, 2.286, 14.862], [2.874, 3.827, 18.587], [4.781, 4.874, 16.699], [3.371, 4.19, 13.26], [9.656, 9.446, 16.356], [6.538, 6.828, 14.545], [3.616, 7.334, 12.486], [5.356, 0.796, 14.229], [2.195, 10.087, 14.395], [6.135, 0.183, 16.568], [6.777, 6.033, 16.643], [2.01, 4.743, 15.846], [1.537, 2.633, 9.948], [2.702, 1.18, 18.566], [5.324, 2.301, 16.419], [8.239, 7.73, 17.181]]}, "run_times": ["melt and quench of 2 cells with the learned potential PET-MAD, 64 runs (166 atoms): 2,112 to 5,669 s each on 4 vCPUs (AMD EPYC, Intel Xeon).", "r²SCAN relaxation, 128 runs (166 atoms): 172 to 1,540 s each on 16 vCPUs (AMD EPYC, Intel Xeon).", "HSE06 single point, 4 runs (166 atoms): 456 to 964 s each on 16 vCPUs (AMD EPYC, Intel Xeon)."]}